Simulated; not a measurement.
{"formula": "Pd2ZrIn", "space_group": "P6_3/mmc", "property": "Bader charges", "method": {"name": "r²SCAN, with Bader's analysis of the density", "program": "our DFT code", "known_error": "In our tests on over 100 crystals, our DFT code's and VASP's mean charges of an element differed by 0.01 e in the median, and by about 0.3 e at most, in perchlorates, where our DFT code's match a calculation with all the electrons."}, "notes": ["A Bader charge is not an oxidation state: in a salt it's usually smaller, and in an alloy it also counts how the atoms share the space.", "Our own script averages the atoms' charges, and gives any maximum of the density on a bond between two like atoms of a non-metal or metalloid to those atoms.", "Electrons between the atoms, as in an electride, count as an atom's unless the density has a maximum there."], "values": {"mean_charges_e": {"Pd": -1.05, "Zr": 1.73, "In": 0.36}, "mean_basin_volumes_Å3": {"Pd": 20.4, "Zr": 14.9, "In": 18.6}}, "structure": {"cell": {"a": 4.494, "c": 8.495}, "sites": [["Pd", "4f", "1/3", "2/3", 0.5886], ["Zr", "2c", "1/3", "2/3", 0.25], ["In", "2a", 0, 0, 0]], "relaxed_in": "r²SCAN", "starting_structure": "a calculated one from the Alexandria database"}, "ground_state": {"method": "r²SCAN", "program": "our DFT code", "energy_above_hull_meV_per_atom": 56, "magnetic_order": "none"}, "notes_on_the_results": {"notes": ["The remaining notes are on the crystal's structure and ground state.", "The crystal lies 56 meV per atom above another structure of this formula, one from the Materials Project in space group Fm-3m."]}, "run_times": {"this_property": ["Our DFT code, r²SCAN single point with Bader charges (8 atoms, 726 k-points): 39 s on 4 vCPUs (Intel Xeon)."]}}